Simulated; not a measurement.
{"formula": "ScFeIr", "space_group": "Imma", "property": "Mössbauer parameters", "of": {"nucleus": "193Ir"}, "method": {"name": "r²SCAN", "program": "dft", "known_error": "These runs use the DFT code's usual PAW data, as the ground state did."}, "notes": ["The hyperfine field rests on the calculated magnetic order, leaves out its orbital and dipolar parts, which can be as large, and isn't given as a value. It has hardly been tested at this nucleus, and may be several times off.", "Spin–orbit coupling is left out, which can move the gradients at and beside Ir. In our tests it moved some heavy elements' by next to nothing, and Bi's in Bi₂Se₃ by over half.", "The gradients are those of the magnetic state, whose order, uneven filling of the orbitals or slight distortion can give a site a gradient or an asymmetry that the structure's symmetry forbids.", "The remaining notes are on the crystal's structure and ground state.", "r²SCAN puts the magnetic metals Cr, Fe and Co too low in energy beside many of their compounds, so one that has been made can seem unstable, most of all where that element is among its competing phases.", "r²SCAN can give a metal moments that are too large, or that the real one lacks, and can choose the wrong order."], "values": {"sites": {"Ir": {"isomer_shift_mm_per_s": 1.44, "quadrupole_splitting_mm_per_s": -4.21, "Vzz_1e21_V_per_m2": -26.8, "asymmetry": 0.34, "Vzz_axis": "at 48° to its shortest bond (to Fe)", "contact_hyperfine_field_T": null}}}, "structure": {"cell": {"a": 4.904, "b": 5.428, "c": 7.056}, "sites": [["Sc", "4e", 0, 0.25, 0.6241], ["Fe", "4c", 0.25, 0.25, 0.25], ["Ir", "4a", 0, 0, 0]], "relaxed_in": "r²SCAN", "starting_structure": "a calculated one from the Alexandria database"}, "ground_state": {"method": "r²SCAN", "program": "dft", "energy_above_hull_meV_per_atom": 76, "magnetic_order": "ferromagnetic"}, "notes_on_the_results": {"notes": ["The parameters are for atoms at rest. Velocities are for the γ ray of 73 keV. The splitting has the sign of eQVzz, for the ground level's tabulated quadrupole moment Q of +751 mb (Stone, IAEA, INDC(NDS)-0833, 2021).", "At Ir the calculation gives a contact hyperfine field of −39.0 T, counted as positive along the crystal's net spin moment.", "By Löwdin's projections in the DFT code, Ir's d orbitals hold 8.10 electrons, and dxy + dx²−y² − (dxz + dyz)/2 − dz² is +0.11, with z along the axis of Vzz. These counts move charge from anions to cations, so they compare only between sites with like neighbours, and to about 0.03 electron. A positive imbalance makes Vzz more positive, but uneven p orbitals, which aren't counted, often outweigh it.", "The isomer shift is against Ir metal, from the density at the nucleus by a straight line that is fitted to the measured shifts of 7 sites. So few sites make the known error itself unsure, and five of them are complex ions, which we calculated in salts of our own choice."]}, "run_times": {"this_property": ["r²SCAN single point with electric field gradients (6 atoms, 4,320 k-points, spin-polarised): 48 s on 16 vCPUs (Intel Xeon).", "r²SCAN single point with electric field gradients on a coarser k-mesh as a check (6 atoms, 2,025 k-points, spin-polarised): 5.3 min on 4 vCPUs (Intel Xeon).", "r²SCAN single point (6 atoms, 1,024 k-points, spin-polarised): 26 s on 16 vCPUs (AMD EPYC).", "Together these used 41 vCPU-minutes."]}}